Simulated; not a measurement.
{"formula": "Sc5Ga2Bi", "space_group": "I4/mcm", "property": "magnetic ground state among collinear orders", "method": {"name": "r²SCAN", "program": "dft", "known_error": "On metals with no moment on V to Ni or in an f shell in our tests, it told rightly whether a magnet has a net moment or is an antiferromagnet in 4 of 7, gave moments to 7 of 18 that have no magnetic order, and made weak magnets' moments several times too large. Its competing phases and elements may have used any of our builds. Put on one zero, their energies agreed within 0.13 meV per atom in nine of ten, but about one magnetic run in fifty ended in another state."}, "notes": ["The moments are spins alone, and a site's is that within a sphere whose radius is about 0.4 of its atom's shortest bond.", "A label such as Sc1 counts that element's sites, in the structure's order.", "The values with spin–orbit coupling rest on a further run, with no atom moved and the spins started along c. All the others leave it out.", "The polarisation is averaged over about 0.1 eV."], "caution": "Some of these results are doubtful; see the notes after them.", "values": {"magnetic_order": "ferromagnetic", "kind_of_order_is_decided_in_this_method": true, "net_moment_μB_per_formula_unit": 2.01, "magnetisation_T": 0.13, "site_moments_μB": {"Sc1": 0.32, "Sc2": 0.22, "Bi": -0.04}, "spin_polarisation_at_fermi_level_percent": 71, "with_spin_orbit": {"sizes_of_spin_moments_μB": {"Sc": {"from": 0.21, "to": 0.31}}, "net_spin_moment_μB_per_formula_unit": 1.99}, "without_it_on_the_same_k_points": {"sizes_of_spin_moments_μB": {"Sc": 0.23}, "net_spin_moment_μB_per_formula_unit": 1.98}, "list_of_orders": [{"order": "parallel spins", "energy_meV_per_magnetic_atom": 0}, {"order": "spins opposed in all of the Sc2–Sc2 pairs at 3.68 Å (0.2 μB on only 4/5 of the Sc)", "energy_meV_per_magnetic_atom": 9.2}, {"order": "spins opposed in all of the Sc1–Sc1 pairs at 6.45 Å (0.3 μB on only 1/5 of the Sc)", "energy_meV_per_magnetic_atom": 12.2}]}, "structure": {"cell": {"a": 7.384, "c": 12.904}, "sites": [["Sc", "4c", 0, 0, 0], ["Sc", "16l", 0.1589, 0.6589, 0.1425], ["Ga", "8h", 0.3662, 0.8662, 0], ["Bi", "4a", 0, 0, 0.25]], "relaxed_in": "r²SCAN", "starting_structure": "a calculated one from the Alexandria database"}, "ground_state": {"method": "r²SCAN", "program": "dft", "energy_above_hull_meV_per_atom": 2}, "notes_on_the_results": {"notes": ["By their coarse meshes of k-points, the list's energies can be several meV off.", "DFT often gives a metal weak moments that the real one lacks, so this one's may not be real.", "This is the lowest state found from 15 collinear starts. The list's distances and energies, per Sc, are from rougher runs with fewer k-points, on the structure relaxed from parallel spins. The list leaves out the state without moments, which lies at +15.2."]}}